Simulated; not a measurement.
{"material": "Fm-3m Ir(100) on P-3m1 TiTe₂(0001)", "family": "joints between two conductors", "design": {"substrate": "TiTe2", "film": "Ir", "fit": 1}, "method": "One abrupt interface between two stoichiometric slabs in vacuum, at 0 K, with the film strained to the substrate. Each crystal was relaxed beforehand in r²SCAN+rVV10 in VASP. The learned potential PET-MAD ranked its faces and endings, and with D3 chose the arrangement, and but for a ferromagnet set the film's thinning and inner displacements and each slab's far face, which DFT holds as they are. r²SCAN+rVV10 in our DFT code (PAW, 480 eV, dipole correction) relaxed up to 6 Å on each side of the interface, and the same atoms of each slab alone, for up to three pairs of endings. The values are those of the pair with the highest work of separation less what its two cuts cost in the potential.", "check_against_measurements": {"summary": "The works were compared with published values for 30 pairs. The 6 pairs of solid elements, whose values rest on estimated surface energies, were 0.27 J/m² off (root mean square), but the 24 of a metal on a carbide, nitride or boride, mostly measured as liquid drops and then raised by 28% (the median by which the solid metals' calculated surface energies exceed their liquids' measured surface tensions), were 1.3 J/m² too high on average, and their differences hardly beat predicting none (1.15 against 1.26 J/m²). The work functions of 41 faces, nearly all of elements, were 0.31 eV off, and 0.11 eV too low on average. Works between other compounds, and the distance, are unchecked. About a fifth of the library was added after this comparison: most of its magnets, ordered alloys and semimetals, every crystal of over 24 atoms, and those with Pr, Nd or a noble gas.", "properties": {"work of separation": {"bar": "missed, with an error in a change of 1.18 J/m², against a bar of 0.45 and 1.44 for predicting no change", "least_change_taken_as_resolved": "1.45 J/m²"}, "contact potential": {"bar": "missed, with an error in a change of 0.41 eV, against a bar of 0.30 and 0.82 for predicting no change", "least_change_taken_as_resolved": "0.45 eV"}}}, "warnings": ["Nothing tests whether the two crystals would react, or whether this interface could be grown. Other faces, endings or oxygen contents can give very different values."], "substrate": {"formula": "TiTe2", "space_group": "P-3m1", "lattice_lengths_A": [3.782, 3.782, 6.66], "face": "(0001)", "cells_in_the_ending": 1, "outer_planes_before_relaxing": "Te, Ti at 1.7 Å", "bare_work_function_eV": 5.0}, "film": {"formula": "Ir", "space_group": "Fm-3m", "lattice_lengths_A": [3.833, 3.833, 3.833], "face": "(100)", "cells_in_the_ending": 1, "outer_planes_before_relaxing": "Ir, Ir at 1.9 Å", "bare_work_function_eV": 5.72}, "fit": "5 cells of Ir(100) on 3 of TiTe₂(0001), with [001] along [11-20], in 37.2 Å² and 53 atoms; the film is strained by +2.6% and −1.3% in the plane and −0.3% along its normal", "values": {"work_of_separation_J_per_m2": 1.9, "shortest_distance_across_A": 2.57, "contact_potential_eV": 0.72}, "standard_errors": {}, "definitions": {"work_of_separation_J_per_m2": "The energy to part the interface into two relaxed slabs, with the film still strained.", "shortest_distance_across_A": "The shortest distance between an atom of the substrate and one of the film.", "contact_potential_eV": "The film's work function less the substrate's, on the bare faces that join."}, "search": ["the learned potential PET-MAD, with D3's dispersion, relaxed 32 placings, and has a work of separation of 1.86 J/m² for this one", "TiTe₂ ends, before relaxing and in one cell of its face, in Te, Ti at 1.7 Å"], "other_endings": [], "bonding": "shortest distance across 2.57 Å (Ir–Te, the film's atom first); contacts within 1.17 times their covalent radii and 0.7 Å of both atoms' shortest: Ir–Te 13.5 per nm² at 2.57–2.75 Å", "structure": {"cell_A": [[3.782, 0.0, 0.0], [-1.891, 9.827, 0.0], [0.0, 0.0, 38.4]], "symbols": "Te Ti Te Te Ti Te Te Ti Te Te Ti Te Te Ti Te Te Ti Te Ir Ir Ir Ir Ir Ir Ir Ir Ir Ir Ir Ir Ir Ir Ir Ir Ir Ir Ir Ir Ir Ir Ir Ir Ir Ir Ir Ir Ir Ir Ir Ir Ir Ir Ir", "substrate_atoms": 18, "positions_from_the_learned_potential_A": [[1.88, 1.09, 7.34], [1.88, 9.81, 9.06], [-0.01, 2.18, 10.77], [1.9, 1.15, 13.91], [0.01, 0.01, 15.52], [0.02, 2.09, 17.41], [-0.01, 4.36, 7.34], [1.88, 3.26, 9.06], [1.88, 5.46, 10.77], [-0.0, 4.31, 14.0], [1.89, 3.28, 15.72], [1.77, 5.54, 17.4], [1.88, 7.64, 7.34], [-0.01, 6.54, 9.06], [-0.01, 8.73, 10.77], [1.86, 7.62, 13.88], [-0.02, 6.54, 15.56], [0.04, 8.74, 17.21], [0.63, 8.73, 31.06], [-1.26, 8.73, 29.25], [0.63, 8.74, 27.33], [-1.26, 8.74, 25.4], [0.64, 8.74, 23.48], [-1.28, 8.73, 21.55], [0.62, 8.73, 19.71], [2.53, 2.84, 31.06], [0.63, 2.84, 29.25], [2.52, 2.84, 27.33], [0.63, 2.84, 25.4], [2.52, 2.84, 23.48], [0.65, 2.84, 21.56], [2.53, 2.85, 19.72], [0.63, 0.87, 31.06], [2.52, 0.87, 29.25], [0.63, 0.87, 27.33], [2.52, 0.87, 25.4], [0.63, 0.88, 23.48], [2.51, 0.87, 21.57], [0.63, 0.87, 19.73], [-1.26, 6.77, 31.06], [0.63, 6.77, 29.25], [-1.26, 6.77, 27.33], [0.63, 6.77, 25.4], [-1.26, 6.76, 23.48], [0.62, 6.78, 21.57], [-1.26, 6.77, 19.73], [0.63, 4.8, 31.06], [2.52, 4.8, 29.25], [0.63, 4.8, 27.33], [2.52, 4.8, 25.4], [0.63, 4.8, 23.48], [2.54, 4.8, 21.57], [0.64, 4.8, 19.75]], "relaxed_positions_A": [[1.88, 1.09, 7.34], [1.88, 9.81, 9.06], [-0.01, 2.18, 10.77], [1.88, 1.15, 13.94], [0.0, 0.04, 15.55], [0.02, 2.12, 17.43], [-0.01, 4.36, 7.34], [1.88, 3.26, 9.06], [1.88, 5.46, 10.77], [-0.02, 4.32, 14.01], [1.85, 3.29, 15.71], [1.77, 5.54, 17.41], [1.88, 7.64, 7.34], [-0.01, 6.54, 9.06], [-0.01, 8.73, 10.77], [1.88, 7.64, 13.92], [-0.01, 6.54, 15.55], [0.04, 8.73, 17.21], [0.63, 8.74, 31.07], [-1.26, 8.74, 29.26], [0.63, 8.74, 27.33], [-1.26, 8.74, 25.41], [0.62, 8.74, 23.49], [-1.29, 8.74, 21.56], [0.61, 8.74, 19.72], [2.53, 2.84, 31.07], [0.63, 2.84, 29.26], [2.52, 2.84, 27.33], [0.63, 2.84, 25.41], [2.52, 2.85, 23.49], [0.65, 2.83, 21.58], [2.54, 2.87, 19.73], [0.63, 0.88, 31.07], [2.52, 0.88, 29.26], [0.63, 0.88, 27.33], [2.52, 0.88, 25.41], [0.63, 0.88, 23.5], [2.52, 0.88, 21.58], [0.64, 0.87, 19.75], [-1.26, 6.77, 31.07], [0.63, 6.77, 29.26], [-1.26, 6.77, 27.33], [0.63, 6.77, 25.41], [-1.26, 6.78, 23.5], [0.62, 6.78, 21.59], [-1.27, 6.77, 19.75], [0.63, 4.81, 31.07], [2.52, 4.81, 29.26], [0.63, 4.81, 27.33], [2.52, 4.81, 25.41], [0.64, 4.81, 23.5], [2.55, 4.82, 21.58], [0.64, 4.8, 19.76]], "largest_force_eV_per_A": 0.016}, "run_times": ["structure search with the learned potential PET-MAD and D3 (53 atoms): 56 s on 16 vCPUs (Intel Xeon).", "r²SCAN+rVV10 relaxation of a slab in our DFT code, 3 runs (18 to 53 atoms): 16 to 228 s each on 16 vCPUs (AMD EPYC, Intel Xeon).", "r²SCAN+rVV10 single point of a slab in our DFT code, 3 runs (18 to 53 atoms): 19 to 357 s each on 16 vCPUs (AMD EPYC, Intel Xeon)."]}